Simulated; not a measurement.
{"formula": "Mo2IrPd", "space_group": "Pmm2", "property": "Bader charges", "method": {"name": "r²SCAN, with Bader's analysis of the density", "program": "our DFT code", "known_error": "In our tests on over 100 crystals, our DFT code's and VASP's mean charges of an element differed by 0.01 e in the median, and by about 0.3 e at most, in perchlorates, where our DFT code's match a calculation with all the electrons."}, "notes": ["A Bader charge is not an oxidation state: in a salt it's usually smaller, and in an alloy it also counts how the atoms share the space.", "Our own script averages the atoms' charges, and gives any maximum of the density on a bond between two like atoms of a non-metal or metalloid to those atoms.", "Electrons between the atoms, as in an electride, count as an atom's unless the density has a maximum there.", "The values leave out spin–orbit coupling."], "structure": {"cell": {"a": 2.747, "b": 4.435, "c": 4.864}, "sites": [["Mo", "1a", 0, 0, 0], ["Mo", "1b", 0, 0.5, 0.3355], ["Ir", "1c", 0.5, 0, 0.5], ["Pd", "1d", 0.5, 0.5, 0.8374]], "relaxed_in": "r²SCAN", "starting_structure": "a calculated one from the Open Quantum Materials Database"}, "values": {"mean_charges_e": {"Mo": 0.75, "Ir": -0.92, "Pd": -0.59}, "mean_basin_volumes_Å3": {"Mo": 13.3, "Ir": 17.4, "Pd": 15.3}}, "ground_state": {"method": "r²SCAN", "program": "our DFT code", "energy_above_hull_meV_per_atom": 41, "magnetic_order": "none"}, "run_times": {"this_property": ["Our DFT code, r²SCAN single point with Bader charges (4 atoms, 3,520 k-points): 45 s on 4 vCPUs (AMD EPYC)."]}}